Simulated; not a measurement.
{"step": "SiC* → C* + Si*", "face": "TaSi₂(10-12)", "about": "Part of a survey of atoms and small clusters of C, B, Si and P, some with N or O, which a precursor or co-reactant might leave in the thermal atomic layer deposition of TaSi2 on itself. The slab was cut from the crystal at rev-vdW-DF2's lattice (a = 4.800, c = 6.586 Å), and is 7.6 Å thick, with its lowest 52% of atoms held and Si outermost. In rev-vdW-DF2 it had the lowest surface energy of 24 endings of 6 low-index faces that aren't polar, each in its smallest cell, at chemical potentials midway between those of the film's equilibria with its two neighbouring solids. In rev-vdW-DF2's tests of this slab with Cl, CO and an adatom, a finer k-mesh than the energies' moved an energy of adsorption by up to 0.009 eV (0.6%), a wider cell (where the site was the same) by 0.01 eV (0.7%), and more held layers by 0.06 eV (3.8%), where the percentages are of those energies' mean size.", "method": "Plane-wave PAW DFT in our DFT code. rev-vdW-DF2 made the structures and vibrations, from starts that learned potentials proposed, and r²SCAN+rVV10, optB88-vdW and RPBE are single points on those structures. optB88-vdW is close kin to rev-vdW-DF2, so their agreement shows little, and RPBE has no dispersion, so it binds large fragments too weakly. A star marks what is adsorbed. Each fragment is alone in its cell on a clean face, where a film that grows is crowded and rough. Energies are electronic, with no zero-point energy unless they say so. The slab is Ta27Si60, with its lowest 45 atoms held, in a cell of 1.53 nm² by 22.5 Å, with a dipole correction. Its k-mesh is 2×2 shifted for structures and 3×3 shifted for energies, which are extrapolated from a Gaussian smearing of 0.2 eV. Each energy had a search for lower electronic states. rev-vdW-DF2's also tested for a magnet, and the other methods have spin only where it found one. Wavenumbers are with the slab held still, so by the reduced mass the stretch of a bond to one of its atoms is too low, by up to about half where that atom is much the lighter. Reactants and products are each at their lowest found, and apart, from runs that aren't among those timed here. Atoms count as bonded within 1.22 times the sum of their covalent radii plus 0.1 Å, and hollows of different stacking aren't told apart.", "search": "The learned potential PET-MAD began 18 scans and 40 guesses with the bonds half made, and refined the lowest, which it also tried at 24 other places. Another learned potential climbed from 32 copies of the lowest tops. DFT tried 3 of the lowest paths, and a lower one may exist. Moves between sites and conformers are taken to be faster than the step. One calculator jumped between all these structures, which is the likely cause of any warning on its trajectory's energy.", "known_errors": ["Against 15 barriers of small molecules on Ru, Rh, Ir and NiAl, derived from measurements (three are those of functionals that match molecular beams, one of them RPBE), the mean absolute error was 0.41 eV (46% of the mean size) in rev-vdW-DF2, 0.50 (55%) in r²SCAN+rVV10, 0.35 (39%) in optB88-vdW and 0.16 (18%) in RPBE. On average rev-vdW-DF2 put the 7 from the gas 0.56 eV (77%) too low, the 5 splittings on the surface 0.29 eV (31%) too low and the 3 recombinations 0.28 eV (22%) too high. In rev-vdW-DF2, 29 differences between them of over 0.2 eV (0.87 on average) were 58% off, and 86% had the right sign. So rev-vdW-DF2 missed our pass mark (0.2 eV and 25%, with differences under 50% off and 85% right in sign). RPBE met it. Trends between faces are barely tested. No measured case had a halogen, a precursor or a large ligand, or was on Mo or a silicide.", "No measured case had B, Si, P, a bare cluster or a C–C scission, and the error in an energy of formation grows with each atom.", "A random 162 steps were searched again on PET-MAD alone, about three times as hard and from another seed. In rev-vdW-DF2 its top was over 0.1 eV lower (about 14% of a typical barrier) in 24, and that much higher in 11. Only 10 of the lower ones were converged saddles that lead to the products, and those were at most 0.5 eV lower.", "As a test of the program alone, VASP made r²SCAN+rVV10 single points on the same structures for 1099 steps of smaller fragments without spin. Its barriers differed from our DFT code's by a mean 0.004 eV (0.6% of their mean size), and by at most 0.03."], "outcome": "The top is a saddle that was converged on DFT's forces, with a negative curvature along its mode. DFT relaxations from its two sides gave the structures before and after it. Those could stop at 0.05 eV/Å, so either may be a shelf and no true minimum.", "top_above_the_reactants_eV": {"rev-vdW-DF2": 1.23, "r²SCAN+rVV10": 1.39, "optB88-vdW": 1.18, "RPBE": 1.22, "range": "0.21 eV, 17% of their mean size (0.21 eV without RPBE)"}, "reaction_energy_eV": {"rev-vdW-DF2": 0.96, "r²SCAN+rVV10": 1.06, "optB88-vdW": 0.88, "RPBE": 0.92, "range": "0.18 eV, 19% of their mean size (0.18 eV without RPBE)", "signs": "agree"}, "rates": {"about": "By transition-state theory, at kT/h over the highest in free energy of the top and the two sides, with no tunnelling, diffusion or count of equivalent paths. Where two fragments meet, a constant is per site, and is to be multiplied by both coverages. The adsorbate's atoms vibrate harmonically on a rigid slab, with imaginary modes and those under 50 cm⁻¹ raised to that, which understates the entropy of what is loosely bound.", "°C": [200, 300, 400], "forward": {"rev-vdW-DF2_zero_point_change_to_the_top_eV": -0.04, "rev-vdW-DF2_prefactor_over_the_top_at_300_°C_per_s": "7.5e+12", "log10_rate_constant_per_s": {"rev-vdW-DF2": [0.1, 2.4, 4.0], "r²SCAN+rVV10": [-1.6, 1.0, 2.8], "optB88-vdW": [0.7, 2.8, 4.4], "RPBE": [0.3, 2.5, 4.1], "range": [2.3, 1.8, 1.6], "range_without_RPBE": [2.3, 1.8, 1.6]}}, "backward": {"rev-vdW-DF2_zero_point_change_to_the_top_eV": -0.02, "rev-vdW-DF2_prefactor_over_the_top_at_300_°C_per_s": "6.0e+12", "log10_rate_constant_per_s": {"rev-vdW-DF2": [10.0, 10.5, 10.9], "r²SCAN+rVV10": [9.5, 10.1, 10.5], "optB88-vdW": [9.8, 10.3, 10.7], "RPBE": [9.8, 10.3, 10.7], "range": [0.5, 0.4, 0.4], "range_without_RPBE": [0.5, 0.4, 0.4]}}}, "in_rev-vdW-DF2": {"apart": {"SiC*": "C to 2 Si and 1 Ta; Si to 1 Si and 2 Ta", "C*": "C to 1 Si and 2 Ta", "Si*": "Si to 3 Si and 1 Ta"}, "along_the_path": {"before": {"eV_against_the_top_on_the_structures_mesh": -0.31, "parting_C1–Si2_Å": 1.94, "bonded": "C to 1 Si and 2 Ta; Si to 3 Si and 1 Ta"}, "top": {"eV_against_the_top_on_the_structures_mesh": 0.0, "parting_C1–Si2_Å": 2.62, "bonded": "C to 1 Si and 2 Ta; Si to 3 Si and 1 Ta"}, "after": {"eV_against_the_top_on_the_structures_mesh": -0.04, "parting_C1–Si2_Å": 3.04, "bonded": "C to 1 Si and 2 Ta; Si to 3 Si and 1 Ta"}}, "at_the_top": {"bonds_to_the_slab_Å": {"C1–Si(s)": [1.82], "C1–Ta(s)": [2.07, 2.13], "Si2–Si(s)": [2.37, 2.45, 2.47], "Si2–Ta(s)": [2.88]}, "bader_charge_e": -1.61, "bader_charges_e": {"C1": -1.67, "Si2": 0.06}, "work_function_eV": {"clean": 4.94, "with_it": 4.9}, "d_band_centre_of_the_bonded_atoms_when_clean_eV": 0.59, "largest_move_of_a_slab_atom_Å": 0.79, "wavenumbers_cm-1": "77 249 264 312 454 696", "structure_Å": "C1 0.00 0.00 -0.19; Si2 -2.22 0.63 1.07; Ta(s) -1.16 1.14 -1.57; Ta(s) 1.83 0.05 -1.16; Si(s) -1.19 -1.36 0.01; Si(s) -3.73 0.01 -0.64; Si(s) -2.60 2.82 0.05"}}, "doubts": ["Some of these results are doubtful; see the notes after them."], "notes_on_the_results": {"doubts": ["C* moves an atom of the slab by 0.83 Å, so it doesn't simply lie on the face as that was cut.", "On a rigid slab the saddle has no imaginary mode, so its lowest one is left out of the rates.", "The top moves an atom of the slab by 0.79 Å, so it doesn't simply lie on the face as that was cut."]}, "run_times": ["a search for a fragment's poses with the learned potential PET-MAD (89 atoms): 316 s on 16 vCPUs (Intel Xeon).", "a search for a step's saddles with the learned potential PET-MAD (89 atoms): 583 s on 16 vCPUs (Intel Xeon).", "rev-vdW-DF2 search for a saddle and its ends in our DFT code, with the learned potential PET-MAD choosing the steps, 2 runs (89 atoms): 981 to 4,800 s each on 16 vCPUs (Intel Xeon).", "rev-vdW-DF2 relaxation of a slab in our DFT code (87 atoms): 36 s on 16 vCPUs (AMD EPYC).", "rev-vdW-DF2 single point on a slab in our DFT code, with a search for lower electronic states, 3 runs (87 to 89 atoms): 24 to 413 s each on 16 vCPUs (AMD EPYC).", "r²SCAN+rVV10 single point on a slab in our DFT code, with a search for lower electronic states, 2 runs (87 to 89 atoms): 109 to 170 s each on 16 vCPUs (AMD EPYC).", "optB88-vdW single point on a slab in our DFT code, with a search for lower electronic states, 2 runs (87 to 89 atoms): 45 to 56 s each on 16 vCPUs (AMD EPYC).", "RPBE single point on a slab in our DFT code, with a search for lower electronic states, 2 runs (87 to 89 atoms): 39 to 159 s each on 16 vCPUs (AMD EPYC, Intel Xeon).", "searches for saddles and their ends with a learned potential, and not DFT (89 atoms): 17 s on one shared H100.", "rev-vdW-DF2 force constants of an adsorbate by finite differences in our DFT code (89 atoms): 644 s on 16 vCPUs (Intel Xeon)."]}